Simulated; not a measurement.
{"formula": "SrMnGa3", "space_group": "I-4m2", "property": "relaxed structure and formation energy", "method": {"name": "r²SCAN", "program": "dft", "known_error": "On magnetic metals in our tests, it missed measured formation enthalpies by 0.08 eV per atom and volumes by 2% on average. Its competing phases and elements may have used any of our builds. Put on one zero, their energies agreed within 0.13 meV per atom in nine of ten, but about one magnetic run in fifty ended in another state."}, "notes": ["A learned potential took the relaxation's first steps, and DFT finished it. No distortion of lower symmetry was looked for, except any that an order of spins or orbitals brings, so the crystal may be unstable against one.", "The hull is built from a list of measured and predicted phases of these elements, in the same method. Most of those were relaxed by a learned potential and then loosely by DFT, which in a few left the potential's cell as it was.", "In our tests the cohesive energies of 22 transition metals missed by 0.4 eV per atom on average, and a compound carries its elements' errors in proportion.", "The states at the Fermi level are averaged over about 0.1 eV.", "A label such as Ga1 counts that element's sites, in the structure's order.", "Our list of phases has no other structure of this formula, so none was compared.", "r²SCAN can give a metal moments that are too large, or that the real one lacks, and can choose the wrong order."], "values": {"formation_energy_eV_per_atom": -0.428, "energy_above_hull_meV_per_atom": 28, "cohesive_energy_eV_per_atom": 3.14, "band_gap_eV": 0.0, "states_at_fermi_level_per_eV_per_atom": 0.24, "unenhanced_sommerfeld_coefficient_mJ_per_K2_per_mol_of_atoms": 0.57, "density_g_per_cm3": 5.65, "volume_Å3_per_atom": 20.67, "magnetic_order": "antiferromagnetic", "kind_of_order_is_decided_in_this_method": true, "net_moment_μB_per_formula_unit": 0.0, "dimensions_of_bonding": 3, "is_polar": false, "nearest_neighbours_Å": {"Ga–Ga": 2.58, "Mn–Ga": 2.62, "Sr–Ga": 3.31}, "neighbours": {"Sr": "12 Ga (8 at 3.31 and 4 at 3.52 Å) and 4 Mn at 3.52 Å", "Mn": "8 Ga (4 at 2.62 and 4 at 3.05 Å) and 4 Sr at 3.52 Å [distorted cuboctahedron]", "Ga1": "4 Ga at 2.62 Å, 4 Mn at 3.05 Å and 4 Sr at 3.52 Å [distorted cuboctahedron]", "Ga2": "3 Ga (1 at 2.58 and 2 at 2.62 Å), 2 Mn at 2.62 Å and 4 Sr at 3.31 Å"}, "lowest_mixture_of_other_formulas": [{"formula": "SrGa2", "space_group": "P6/mmm", "share_of_atoms": 0.6, "formation_energy_eV_per_atom": -0.602, "structure_is_from": "the Materials Project"}, {"formula": "MnGa", "space_group": "P4/mmm", "share_of_atoms": 0.4, "formation_energy_eV_per_atom": -0.236, "structure_is_from": "the Materials Project"}], "energy_above_that_mixture_meV_per_atom": 28}, "structure": {"cell": {"a": 4.31, "c": 11.124}, "sites": [["Sr", "2a", 0, 0, 0], ["Mn", "2c", 0, 0.5, 0.25], ["Ga", "2d", 0, 0.5, 0.75], ["Ga", "4e", 0, 0, 0.3839]], "relaxed_in": "r²SCAN", "before_relaxation": {"source": "a calculated one from the Alexandria database", "space_group": "I-4m2", "cell": {"a": 4.314, "c": 11.152}, "sites": [["Sr", "2a", 0, 0, 0], ["Mn", "2c", 0, 0.5, 0.25], ["Ga", "2d", 0, 0.5, 0.75], ["Ga", "4e", 0, 0, 0.3817]]}}, "notes_on_the_results": {"notes": ["The formation energy is relative to fcc Sr (ferromagnetic in r²SCAN, unlike the real metal; the moments lower that metal by about 8 meV per Sr atom), antiferromagnetic δ-Mn (lower in r²SCAN than its usual form) and α-Ga.", "Its electrons could fill whole bands, but these overlap the next by at least 1.80 eV."]}, "run_times": {"relaxation_and_ground_state": ["The learned potential PET-OMat, first guess at the structure, which DFT may not use (5 atoms): 8 s on 4 vCPUs (AMD EPYC).", "r²SCAN single point, 6 runs (spin-polarised): from 10 s (5 atoms, 100 k-points) to 51 s (20 atoms, 72 k-points, light settings) on 4 vCPUs (Intel Xeon), summing to 2.4 min.", "r²SCAN single point, 2 runs (10 atoms, spin-polarised): 16 s (432 k-points) and 17 s (144 k-points, light settings) on 16 vCPUs (Intel Xeon).", "r²SCAN relaxation (5 atoms, 400 k-points, spin-polarised, 5 steps): 27 s on 4 vCPUs (Intel Xeon).", "r²SCAN relaxation, 2 runs (spin-polarised, 4 steps): 23 s (10 atoms, 432 k-points) and 28 s (5 atoms, 864 k-points) on 16 vCPUs (Intel Xeon).", "r²SCAN single point with band energies (10 atoms, 432 k-points, bands at 121 k-points, spin-polarised): 22 s on 16 vCPUs (AMD EPYC).", "Together these used 40 vCPU-minutes."]}}